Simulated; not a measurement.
{"formula": "RbTlCdCl6", "space_group": "P312", "property": "refractive index and optical absorption", "method": {"name": "r²SCAN+rVV10 by independent particles, moved to HSE06's gap, without excitons, local fields, phonons or spin–orbit coupling", "program": "dft", "known_error": "In our tests on 54 crystals with direct gaps over 1.2 eV, it missed the refractive index measured below the gap by 3% on average, while Abbe numbers were about a quarter too high, and absorption near the edge was often only half the measured."}, "notes": ["If p, d or f levels of Tl form a band edge, spin–orbit coupling mixes them, which can brighten a weak or forbidden transition, though not one that parity forbids, and can shrink the spread between polarisations.", "The onsets share the error of HSE06's gap. In our tests on 31 oxides and halides of Zn, Cd, Ga, In, Ge, Sn or Sb, HSE06's gap was nearly always narrower than the measured one, by 0.55 eV on average.", "The remaining notes are on the crystal's structure and ground state.", "The gap of a halide in r²SCAN+rVV10 is typically 25 to 35% too narrow, by our tests."], "values": {"refractive_index_at_long_wavelengths": 1.76, "electronic_permittivity": 3.08, "refractive_index_at_589_nm": 1.8, "refractive_index_at_589_nm_by_polarisation": {"across c": 1.81, "along c": 1.79}, "birefringence_at_long_wavelengths": 0.015, "birefringence_at_589_nm": 0.019, "abbe_number": 23, "onset_of_direct_absorption_at_1_per_μm_eV": 3.88, "onset_above_band_gap_eV": 0.21, "onset_of_direct_absorption_at_10_per_μm_eV": 4.22, "direct_absorption_at_589_nm_per_μm": 0, "efficiency_of_an_ideal_solar_cell_0.5_μm_thick_by_direct_absorption_percent": 0.2}, "structure": {"cell": {"a": 6.77, "c": 7.071}, "sites": [["Rb", "1a", 0, 0, 0], ["Tl", "1d", "1/3", "2/3", 0.5], ["Cd", "1f", "2/3", "1/3", 0.5], ["Cl", "6l", 0.0026, 0.3736, 0.2864]], "relaxed_in": "r²SCAN+rVV10", "starting_structure": "a calculated one from the Alexandria database"}, "ground_state": {"method": "r²SCAN+rVV10", "program": "dft", "energy_above_hull_meV_per_atom": 16, "magnetic_order": "none"}, "notes_on_the_results": {"notes": ["Every transition is moved up by 0.83 eV, which makes the least direct gap 3.71 eV, as in HSE06. The band gap in HSE06 is 3.67 eV, and without phonons nothing is absorbed between the two.", "The transition across r²SCAN+rVV10's least direct gap, at Γ, is weak: its Kane energy 2|p|²/m is 0.06 eV, as a mean over polarisations (0.09 across c and 0.00 along c). That is summed over the 2 transitions within about 0.03 eV of the lowest. The first transition at that point whose mean Kane energy is 1 eV or more lies 0.43 eV higher.", "Some polarisation reaches 1 per μm at 3.85 eV, and at 4.07 eV all of them do, a spread of 0.22 eV. By axis, it is first reached at 3.85 eV across c and 4.07 eV along c.", "Up to 11 eV, the mean ε₂, smoothed by 0.1 eV, has 5 peaks, of which the lowest in energy and the most prominent are 1.7 at 4.4 eV, 1.4 at 5.1 eV, 4.6 at 6.1 eV and 5.3 at 9.0 eV."]}, "run_times": {"this_property": ["HSE06 single point with band energies (9 atoms, 4×4×4 k-mesh, bands at 5 k-points): 57 s on 16 vCPUs (Intel Xeon).", "r²SCAN+rVV10 single point with independent-particle optics (9 atoms, 4×4×4 k-mesh, 92 bands, k·p interpolation between the k-points): 60 s on 4 vCPUs (Intel Xeon).", "r²SCAN+rVV10 single point with independent-particle optics (9 atoms, 4×4×4 k-mesh, 1 k-point for the optics, 21 empty bands): 37 s on 4 vCPUs (Intel Xeon).", "Together these used 22 vCPU-minutes."]}}